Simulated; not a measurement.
{"material": "amorphous Hf₀.₈Sm₀.₂O₁.₉ on GaN", "family": "amorphous insulators on GaN and silicon carbide", "design": {"channel": "GaN", "host": "Hf", "guest": "Sm", "share": 0.2, "nitrogen": 0}, "what": "one periodic stack of amorphous Hf₀.₈Sm₀.₂O₁.₉ and GaN(0001), with two interfaces", "formula": "Ga120Hf32Sm8H18N120O85", "method": "Quenched from the melt with the learned potential PET-MAD, and partly relaxed in r²SCAN (our DFT code) with the channel's inner planes held. The barriers use this stack's line-up, HSE06 edges for the channel, and dielectric-dependent PBE0 edges for the vibrating glass. The channel is two mirrored halves, whose backs are capped with hydrogen and face each other across a gap.", "check_against_measurements": {"summary": "Barriers for holes were compared with 18 photoemission values from three groups, mostly of simple oxides on GaN. A change of insulator within one group's values was 0.63 eV off, against 1.03 eV for predicting no change, but among the metal oxides alone it was hardly better than predicting no change. Barriers for electrons failed the same check (1.6 eV off, no better than no change), and oxynitrides, the interface's own dipole and the other properties are unchecked.", "properties": {"barrier for holes": {"bar": "missed, with an error in a change of 0.63 eV, where 0.5 was allowed and predicting no change gives 1.03", "least_change_taken_as_resolved": "0.65 eV"}}, "failed": {"barrier for electrons": "an error in a change of 1.63 eV, against a bar of 0.50 and 1.60 for predicting no change"}}, "known_limit": "Against 12 measured cases on GaN and SiC, ten of this method's conduction edges were within about 0.8 eV, as often high as low. MgO's was about 3 eV too low, and that of an oxide of Al and Ti 1.5 eV too high. So a change in the barrier for electrons between insulators was no better than predicting none. Where our DFT code holds a lanthanide's 4f shell in the core, it uses pslibrary's PAW files with an added f projector. That projector was set by agreement with VASP, so a repeat in VASP isn't wholly independent.", "caveats": ["The learned potential treated Sm as Y. DFT has Sm with its 4f shell in the core, so the edges leave out any 4f levels.", "By our own rule, a cell is partly crystallised if its cations' strongest Bragg peak is over half a perfect crystal's. Glassy ones have 0.15 to 0.4 of it, and some lie between.", "The hybrid's gaps of these glasses can miss those of real films by about 2 eV either way. Silica's is 9.9 eV against a measured 8.9 (Afanas'ev and Stesmans, 2000), and MgO's barriers on GaN are 2.3 eV for holes and 0.1 for electrons, against a measured 1.2 and 2.8 (Supardan and colleagues, 2019)."], "against_photoemission": "This very pair wasn't compared. In the check's HfO₂ on GaN, the barrier for holes is 0.31 eV above the median of 2 series of measurements (whose values span 1.3 eV). This design may miss by another amount.", "quench_ps": 13.8, "partly_crystallised": false, "strongest_bragg_peak_of_the_cations": 0.226, "barriers_ev": {"electrons": 2.019, "holes": 1.016}, "r2scan_gap_at_one_k_point_ev": 2.407, "largest_force_left_ev_angstrom": 0.032, "structure_from_learned_potential": {"lattice_angstrom": [[9.567, 5.524, 0.0], [-9.567, 5.524, 0.0], [0.0, 0.0, 46.654]], "sites_fractional": [["Ga", 0.0017, 0.5019, 0.602], ["Ga", 0.1668, 0.8314, 0.6043], ["Ga", 0.0019, 0.0031, 0.6012], ["Ga", 0.1762, 0.3388, 0.5995], ["Ga", 0.333, 0.6687, 0.6032], ["Ga", 0.3368, 0.1702, 0.6032], ["Ga", 0.5034, 0.5025, 0.6006], ["Ga", 0.6666, 0.8319, 0.5997], ["Ga", 0.4991, 0.0048, 0.6008], ["Ga", 0.668, 0.3362, 0.5992], ["Ga", 0.8344, 0.6684, 0.6006], ["Ga", 0.8284, 0.1641, 0.6], ["N", 0.1667, 0.6679, 0.5881], ["N", 0.3294, 0.0002, 0.589], ["N", 0.1703, 0.1677, 0.5877], ["N", 0.3388, 0.5072, 0.5872], ["N", 0.4991, 0.8363, 0.5883], ["N", 0.4998, 0.3341, 0.5871], ["N", 0.6692, 0.667, 0.5867], ["N", 0.8343, 0.9994, 0.5871], ["N", 0.666, 0.1687, 0.5864], ["N", 0.836, 0.5025, 0.5873], ["N", 0.0022, 0.8355, 0.5885], ["N", 0.0021, 0.3336, 0.5889], ["Ga", 0.1669, 0.6672, 0.5463], ["Ga", 0.3319, 0.9997, 0.5465], ["Ga", 0.1675, 0.1664, 0.5458], ["Ga", 0.3345, 0.5019, 0.5456], ["Ga", 0.4992, 0.8333, 0.5461], ["Ga", 0.4992, 0.3329, 0.5455], ["Ga", 0.6671, 0.6663, 0.5452], ["Ga", 0.8337, 0.9997, 0.5454], ["Ga", 0.6662, 0.1665, 0.545], ["Ga", 0.8342, 0.5006, 0.5455], ["Ga", 0.001, 0.8337, 0.5463], ["Ga", 0.0002, 0.3337, 0.5461], ["N", 0.0, 0.5, 0.532], ["N", 0.1667, 0.8333, 0.532], ["N", 0.0, 0.0, 0.532], ["N", 0.1667, 0.3333, 0.532], ["N", 0.3333, 0.6667, 0.532], ["N", 0.3333, 0.1667, 0.532], ["N", 0.5, 0.5, 0.532], ["N", 0.6667, 0.8333, 0.532], ["N", 0.5, 0.0, 0.532], ["N", 0.6667, 0.3333, 0.532], ["N", 0.8333, 0.6667, 0.532], ["N", 0.8333, 0.1667, 0.532], ["Ga", 0.0, 0.5, 0.4901], ["Ga", 0.1667, 0.8333, 0.4901], ["Ga", 0.0, 0.0, 0.4901], ["Ga", 0.1667, 0.3333, 0.4901], ["Ga", 0.3333, 0.6667, 0.4901], ["Ga", 0.3333, 0.1667, 0.4901], ["Ga", 0.5, 0.5, 0.4901], ["Ga", 0.6667, 0.8333, 0.4901], ["Ga", 0.5, 0.0, 0.4901], ["Ga", 0.6667, 0.3333, 0.4901], ["Ga", 0.8333, 0.6667, 0.4901], ["Ga", 0.8333, 0.1667, 0.4901], ["N", 0.1667, 0.6667, 0.4763], ["N", 0.3333, 1.0, 0.4763], ["N", 0.1667, 0.1667, 0.4763], ["N", 0.3333, 0.5, 0.4763], ["N", 0.5, 0.8333, 0.4763], ["N", 0.5, 0.3333, 0.4763], ["N", 0.6667, 0.6667, 0.4763], ["N", 0.8333, 1.0, 0.4763], ["N", 0.6667, 0.1667, 0.4763], ["N", 0.8333, 0.5, 0.4763], ["N", 0.0, 0.8333, 0.4763], ["N", 1.0, 0.3333, 0.4763], ["Ga", 0.1667, 0.6667, 0.4344], ["Ga", 0.3333, 1.0, 0.4344], ["Ga", 0.1667, 0.1667, 0.4344], ["Ga", 0.3333, 0.5, 0.4344], ["Ga", 0.5, 0.8333, 0.4344], ["Ga", 0.5, 0.3333, 0.4344], ["Ga", 0.6667, 0.6667, 0.4344], ["Ga", 0.8333, 1.0, 0.4344], ["Ga", 0.6667, 0.1667, 0.4344], ["Ga", 0.8333, 0.5, 0.4344], ["Ga", 0.0, 0.8333, 0.4344], ["Ga", 1.0, 0.3333, 0.4344], ["N", 0.0, 0.5, 0.4207], ["N", 0.1667, 0.8333, 0.4207], ["N", 0.0, 0.0, 0.4207], ["N", 0.1667, 0.3333, 0.4207], ["N", 0.3333, 0.6667, 0.4207], ["N", 0.3333, 0.1667, 0.4207], ["N", 0.5, 0.5, 0.4207], ["N", 0.6667, 0.8333, 0.4207], ["N", 0.5, 0.0, 0.4207], ["N", 0.6667, 0.3333, 0.4207], ["N", 0.8333, 0.6667, 0.4207], ["N", 0.8333, 0.1667, 0.4207], ["Ga", 0.0, 0.5, 0.3787], ["Ga", 0.1667, 0.8333, 0.3787], ["Ga", 0.0, 0.0, 0.3787], ["Ga", 0.1667, 0.3333, 0.3787], ["Ga", 0.3333, 0.6667, 0.3787], ["Ga", 0.3333, 0.1667, 0.3787], ["Ga", 0.5, 0.5, 0.3787], ["Ga", 0.6667, 0.8333, 0.3787], ["Ga", 0.5, 0.0, 0.3787], ["Ga", 0.6667, 0.3333, 0.3787], ["Ga", 0.8333, 0.6667, 0.3787], ["Ga", 0.8333, 0.1667, 0.3787], ["N", 0.1667, 0.6667, 0.365], ["N", 0.3333, 1.0, 0.365], ["N", 0.1667, 0.1667, 0.365], ["N", 0.3333, 0.5, 0.365], ["N", 0.5, 0.8333, 0.365], ["N", 0.5, 0.3333, 0.365], ["N", 0.6667, 0.6667, 0.365], ["N", 0.8333, 1.0, 0.365], ["N", 0.6667, 0.1667, 0.365], ["N", 0.8333, 0.5, 0.365], ["N", 0.0, 0.8333, 0.365], ["N", 1.0, 0.3333, 0.365], ["H", 0.3333, 1.0, 0.3431], ["H", 0.1667, 0.1667, 0.3431], ["H", 0.3333, 0.5, 0.3431], ["H", 0.5, 0.8333, 0.3431], ["H", 0.6667, 0.6667, 0.3431], ["H", 0.6667, 0.1667, 0.3431], ["H", 0.8333, 0.5, 0.3431], ["H", 0.0, 0.8333, 0.3431], ["H", 1.0, 0.3333, 0.3431], ["Ga", 0.9931, 0.4923, 0.999], ["Ga", 0.162, 0.824, 0.9967], ["Ga", 0.9975, 0.9991, 0.9992], ["Ga", 0.1657, 0.3317, 0.0018], ["Ga", 0.3331, 0.6677, 0.0022], ["Ga", 0.3301, 0.1627, 0.9996], ["Ga", 0.5027, 0.4989, 0.0018], ["Ga", 0.6657, 0.8277, 0.0023], ["Ga", 0.4958, 0.9958, 0.9986], ["Ga", 0.6668, 0.3282, 0.9978], ["Ga", 0.8351, 0.6633, 0.0015], ["Ga", 0.8277, 0.1586, 0.0003], ["N", 0.1601, 0.6596, 0.0133], ["N", 0.3268, 0.9932, 0.0122], ["N", 0.1665, 0.1645, 0.014], ["N", 0.3345, 0.4996, 0.0145], ["N", 0.5012, 0.8344, 0.0143], ["N", 0.4998, 0.3282, 0.0125], ["N", 0.6688, 0.6635, 0.0153], ["N", 0.8319, 0.9966, 0.0143], ["N", 0.6619, 0.1617, 0.0133], ["N", 0.8285, 0.493, 0.0139], ["N", 0.0021, 0.8333, 0.0126], ["N", 0.9952, 0.3275, 0.0132], ["Ga", 0.1651, 0.6661, 0.0553], ["Ga", 0.3321, 0.9985, 0.0547], ["Ga", 0.1668, 0.166, 0.0557], ["Ga", 0.3336, 0.5, 0.0562], ["Ga", 0.5005, 0.8344, 0.056], ["Ga", 0.5004, 0.3321, 0.0552], ["Ga", 0.6672, 0.6663, 0.0565], ["Ga", 0.8339, 0.0002, 0.0559], ["Ga", 0.6658, 0.166, 0.0552], ["Ga", 0.8323, 0.4983, 0.0555], ["Ga", 0.0013, 0.834, 0.055], ["Ga", 0.9991, 0.333, 0.0554], ["N", 0.0, 0.5, 0.0694], ["N", 0.1667, 0.8333, 0.0694], ["N", 0.0, 0.0, 0.0694], ["N", 0.1667, 0.3333, 0.0694], ["N", 0.3333, 0.6667, 0.0694], ["N", 0.3333, 0.1667, 0.0694], ["N", 0.5, 0.5, 0.0694], ["N", 0.6667, 0.8333, 0.0694], ["N", 0.5, 0.0, 0.0694], ["N", 0.6667, 0.3333, 0.0694], ["N", 0.8333, 0.6667, 0.0694], ["N", 0.8333, 0.1667, 0.0694], ["Ga", 0.0, 0.5, 0.1113], ["Ga", 0.1667, 0.8333, 0.1113], ["Ga", 0.0, 0.0, 0.1113], ["Ga", 0.1667, 0.3333, 0.1113], ["Ga", 0.3333, 0.6667, 0.1113], ["Ga", 0.3333, 0.1667, 0.1113], ["Ga", 0.5, 0.5, 0.1113], ["Ga", 0.6667, 0.8333, 0.1113], ["Ga", 0.5, 0.0, 0.1113], ["Ga", 0.6667, 0.3333, 0.1113], ["Ga", 0.8333, 0.6667, 0.1113], ["Ga", 0.8333, 0.1667, 0.1113], ["N", 0.1667, 0.6667, 0.1251], ["N", 0.3333, 1.0, 0.1251], ["N", 0.1667, 0.1667, 0.1251], ["N", 0.3333, 0.5, 0.1251], ["N", 0.5, 0.8333, 0.1251], ["N", 0.5, 0.3333, 0.1251], ["N", 0.6667, 0.6667, 0.1251], ["N", 0.8333, 1.0, 0.1251], ["N", 0.6667, 0.1667, 0.1251], ["N", 0.8333, 0.5, 0.1251], ["N", 0.0, 0.8333, 0.1251], ["N", 1.0, 0.3333, 0.1251], ["Ga", 0.1667, 0.6667, 0.167], ["Ga", 0.3333, 1.0, 0.167], ["Ga", 0.1667, 0.1667, 0.167], ["Ga", 0.3333, 0.5, 0.167], ["Ga", 0.5, 0.8333, 0.167], ["Ga", 0.5, 0.3333, 0.167], ["Ga", 0.6667, 0.6667, 0.167], ["Ga", 0.8333, 1.0, 0.167], ["Ga", 0.6667, 0.1667, 0.167], ["Ga", 0.8333, 0.5, 0.167], ["Ga", 0.0, 0.8333, 0.167], ["Ga", 1.0, 0.3333, 0.167], ["N", 0.0, 0.5, 0.1807], ["N", 0.1667, 0.8333, 0.1807], ["N", 0.0, 0.0, 0.1807], ["N", 0.1667, 0.3333, 0.1807], ["N", 0.3333, 0.6667, 0.1807], ["N", 0.3333, 0.1667, 0.1807], ["N", 0.5, 0.5, 0.1807], ["N", 0.6667, 0.8333, 0.1807], ["N", 0.5, 0.0, 0.1807], ["N", 0.6667, 0.3333, 0.1807], ["N", 0.8333, 0.6667, 0.1807], ["N", 0.8333, 0.1667, 0.1807], ["Ga", 0.0, 0.5, 0.2227], ["Ga", 0.1667, 0.8333, 0.2227], ["Ga", 0.0, 0.0, 0.2227], ["Ga", 0.1667, 0.3333, 0.2227], ["Ga", 0.3333, 0.6667, 0.2227], ["Ga", 0.3333, 0.1667, 0.2227], ["Ga", 0.5, 0.5, 0.2227], ["Ga", 0.6667, 0.8333, 0.2227], ["Ga", 0.5, 0.0, 0.2227], ["Ga", 0.6667, 0.3333, 0.2227], ["Ga", 0.8333, 0.6667, 0.2227], ["Ga", 0.8333, 0.1667, 0.2227], ["N", 0.1667, 0.6667, 0.2364], ["N", 0.3333, 1.0, 0.2364], ["N", 0.1667, 0.1667, 0.2364], ["N", 0.3333, 0.5, 0.2364], ["N", 0.5, 0.8333, 0.2364], ["N", 0.5, 0.3333, 0.2364], ["N", 0.6667, 0.6667, 0.2364], ["N", 0.8333, 1.0, 0.2364], ["N", 0.6667, 0.1667, 0.2364], ["N", 0.8333, 0.5, 0.2364], ["N", 0.0, 0.8333, 0.2364], ["N", 1.0, 0.3333, 0.2364], ["H", 0.3333, 1.0, 0.2583], ["H", 0.1667, 0.1667, 0.2583], ["H", 0.3333, 0.5, 0.2583], ["H", 0.5, 0.8333, 0.2583], ["H", 0.6667, 0.6667, 0.2583], ["H", 0.6667, 0.1667, 0.2583], ["H", 0.8333, 0.5, 0.2583], ["H", 0.0, 0.8333, 0.2583], ["H", 1.0, 0.3333, 0.2583], ["Hf", 0.8311, 0.5044, 0.6648], ["O", 0.4428, 0.261, 0.698], ["O", 0.5921, 0.5686, 0.8605], ["O", 0.5122, 0.4908, 0.74], ["Sm", 0.2349, 0.1144, 0.727], ["O", 0.205, 0.3478, 0.7975], ["O", 0.992, 0.0937, 0.8461], ["O", 0.7984, 0.1379, 0.9605], ["O", 0.7782, 0.8415, 0.9127], ["O", 0.9527, 0.469, 0.9599], ["O", 0.9608, 0.4536, 0.9076], ["Hf", 0.0018, 0.8522, 0.6642], ["O", 0.166, 0.063, 0.8119], ["O", 0.3163, 0.7384, 0.8617], ["Hf", 0.4825, 0.1556, 0.9332], ["O", 0.8548, 0.1357, 0.908], ["Hf", 0.7395, 0.1908, 0.7203], ["O", 0.5111, 0.5039, 0.64], ["Hf", 0.1735, 0.6259, 0.672], ["O", 0.4695, 0.9902, 0.9591], ["O", 0.1463, 0.8164, 0.6441], ["O", 0.2733, 0.4633, 0.7425], ["O", 0.795, 0.7076, 0.8227], ["Hf", 0.4433, 0.6628, 0.7262], ["O", 0.8713, 0.292, 0.7972], ["Hf", 0.3481, 0.5193, 0.9419], ["O", 0.7098, 0.8975, 0.8623], ["O", 0.8251, 0.808, 0.6876], ["O", 0.5963, 0.8051, 0.697], ["O", 0.2701, 0.3526, 0.914], ["Hf", 0.6293, 0.6703, 0.6696], ["O", 0.8167, 0.5635, 0.7409], ["Hf", 0.6247, 0.4205, 0.7236], ["O", 0.2043, 0.3361, 0.6387], ["Sm", 0.8073, 0.926, 0.7248], ["Hf", 0.1011, 0.3308, 0.7238], ["O", 0.3269, 0.1659, 0.9581], ["O", 0.8484, 0.1148, 0.6968], ["O", 0.1808, 0.2401, 0.6943], ["Hf", 0.3525, 0.3578, 0.6667], ["O", 0.8341, 0.6702, 0.6415], ["O", 0.5663, 0.0765, 0.6953], ["O", 0.3512, 0.2571, 0.8542], ["Hf", 0.6538, 0.4979, 0.8256], ["O", 0.4862, 0.2871, 0.9002], ["O", 0.3875, 0.7224, 0.7627], ["Hf", 0.7451, 0.7709, 0.7851], ["O", 0.3729, 0.2018, 0.6435], ["O", 0.704, 0.158, 0.8447], ["O", 0.3096, 0.6639, 0.6419], ["Hf", 0.0055, 0.7542, 0.7318], ["O", 0.0413, 0.5825, 0.8477], ["Hf", 0.8207, 0.2912, 0.9319], ["O", 0.6512, 0.1947, 0.9052], ["O", 0.9063, 0.8333, 0.7568], ["Hf", 0.6987, 0.6653, 0.937], ["O", 0.0044, 0.0325, 0.9606], ["Sm", 0.8253, 0.7716, 0.8696], ["Sm", 0.6742, 0.0794, 0.7914], ["Hf", 0.869, 0.3857, 0.8361], ["O", 0.8251, 0.6343, 0.908], ["O", 0.052, 0.8666, 0.8606], ["O", 0.8169, 0.4913, 0.8043], ["O", 0.1877, 0.3449, 0.9626], ["Hf", 0.535, 0.1965, 0.6659], ["O", 0.7142, 0.3989, 0.8576], ["Hf", 0.8801, 0.4514, 0.7664], ["O", 0.6827, 0.817, 0.963], ["O", 0.0662, 0.6404, 0.7582], ["O", 0.1377, 0.7214, 0.9018], ["O", 0.9823, 0.3283, 0.8605], ["Hf", 0.3232, 0.8141, 0.9295], ["O", 0.6358, 0.7608, 0.7506], ["Hf", 0.4112, 0.4139, 0.8816], ["O", 0.6509, 0.8101, 0.6389], ["Sm", 0.4944, 0.7294, 0.8766], ["O", 0.6631, 0.2993, 0.9573], ["O", 0.7118, 0.0475, 0.7482], ["O", 0.9969, 0.6585, 0.6904], ["O", 0.0818, 0.9313, 0.7027], ["O", 0.0616, 0.1507, 0.7459], ["O", 0.677, 0.3463, 0.6392], ["Hf", 0.1595, 0.0784, 0.8579], ["O", 0.536, 0.266, 0.8193], ["Hf", 0.2718, 0.804, 0.7701], ["O", 0.1255, 0.0827, 0.8997], ["O", 0.5304, 0.8674, 0.9145], ["Hf", 0.8376, 0.1072, 0.8656], ["O", 0.7317, 0.3385, 0.6922], ["O", 0.5162, 0.5892, 0.9117], ["O", 0.6803, 0.2965, 0.7502], ["Hf", 0.3619, 0.104, 0.8038], ["O", 0.4461, 0.003, 0.7836], ["O", 0.2044, 0.91, 0.7459], ["Sm", 0.6365, 0.9694, 0.6645], ["O", 0.8449, 0.6581, 0.962], ["O", 0.207, 0.8181, 0.8081], ["Hf", 0.1636, 0.1674, 0.9377], ["Hf", 0.9813, 0.6294, 0.9309], ["O", 0.3662, 0.9928, 0.9089], ["O", 0.8105, 0.1394, 0.639], ["Hf", 0.1415, 0.5294, 0.8789], ["Hf", 0.7168, 0.9611, 0.9325], ["O", 0.302, 0.4979, 0.8656], ["O", 0.6829, 0.5335, 0.6874], ["O", 0.2853, 0.616, 0.9129], ["O", 0.09, 0.4215, 0.6861], ["O", 0.5184, 0.5239, 0.9625], ["Sm", 0.0354, 0.1436, 0.796], ["O", 0.1526, 0.7826, 0.9568], ["O", 0.3491, 0.0267, 0.8478], ["O", 0.4347, 0.5384, 0.6891], ["O", 0.9359, 0.3431, 0.7381], ["O", 0.3566, 0.2256, 0.769], ["Hf", 0.1867, 0.8004, 0.8494], ["Hf", 0.3738, 0.4158, 0.7751], ["O", 0.5072, 0.0354, 0.6402], ["O", 0.79, 0.9607, 0.7968], ["O", 0.3459, 0.6809, 0.9631], ["O", 0.2985, 0.6979, 0.7053], ["Sm", 0.0046, 0.2084, 0.6608], ["Hf", 0.5382, 0.2044, 0.8655], ["O", 0.989, 0.5054, 0.6419], ["O", 0.5514, 0.5512, 0.7968], ["O", 0.0104, 0.0116, 0.6417]]}, "structure_after_r2scan": {"lattice_angstrom": [[9.567, 5.524, 0.0], [-9.567, 5.524, 0.0], [0.0, 0.0, 46.654]], "sites_fractional": [["Ga", 0.0013, 0.5017, 0.6021], ["Ga", 0.1664, 0.8316, 0.6045], ["Ga", 0.0024, 0.005, 0.6013], ["Ga", 0.1781, 0.3405, 0.5988], ["Ga", 0.3336, 0.6706, 0.6032], ["Ga", 0.3365, 0.1713, 0.6033], ["Ga", 0.5038, 0.5035, 0.6008], ["Ga", 0.6667, 0.8323, 0.5995], ["Ga", 0.4985, 0.007, 0.6008], ["Ga", 0.6681, 0.3373, 0.5993], ["Ga", 0.835, 0.6696, 0.6006], ["Ga", 0.8263, 0.1628, 0.5987], ["N", 0.1661, 0.6679, 0.5882], ["N", 0.3284, 0.0009, 0.5889], ["N", 0.1711, 0.169, 0.5875], ["N", 0.3406, 0.5098, 0.587], ["N", 0.4998, 0.8386, 0.5883], ["N", 0.4998, 0.3349, 0.5872], ["N", 0.6694, 0.6673, 0.5866], ["N", 0.8344, 0.9991, 0.5867], ["N", 0.6647, 0.1702, 0.586], ["N", 0.8367, 0.5035, 0.5874], ["N", 0.0028, 0.8367, 0.5885], ["N", 0.0022, 0.3336, 0.5887], ["Ga", 0.1668, 0.6674, 0.5465], ["Ga", 0.3317, 0.9999, 0.5466], ["Ga", 0.1677, 0.1663, 0.5458], ["Ga", 0.3351, 0.5025, 0.5456], ["Ga", 0.4992, 0.8338, 0.5462], ["Ga", 0.4992, 0.3331, 0.5457], ["Ga", 0.6671, 0.6663, 0.5453], ["Ga", 0.8339, 0.9994, 0.5453], ["Ga", 0.6657, 0.1668, 0.5449], ["Ga", 0.8342, 0.5008, 0.5456], ["Ga", 0.0011, 0.8339, 0.5464], ["Ga", 0.0005, 0.334, 0.546], ["N", 0.0, 0.5, 0.532], ["N", 0.1667, 0.8333, 0.532], ["N", 0.0, 0.0, 0.532], ["N", 0.1667, 0.3333, 0.532], ["N", 0.3333, 0.6667, 0.532], ["N", 0.3333, 0.1667, 0.532], ["N", 0.5, 0.5, 0.532], ["N", 0.6667, 0.8333, 0.532], ["N", 0.5, 0.0, 0.532], ["N", 0.6667, 0.3333, 0.532], ["N", 0.8333, 0.6667, 0.532], ["N", 0.8333, 0.1667, 0.532], ["Ga", 0.0, 0.5, 0.4901], ["Ga", 0.1667, 0.8333, 0.4901], ["Ga", 0.0, 0.0, 0.4901], ["Ga", 0.1667, 0.3333, 0.4901], ["Ga", 0.3333, 0.6667, 0.4901], ["Ga", 0.3333, 0.1667, 0.4901], ["Ga", 0.5, 0.5, 0.4901], ["Ga", 0.6667, 0.8333, 0.4901], ["Ga", 0.5, 0.0, 0.4901], ["Ga", 0.6667, 0.3333, 0.4901], ["Ga", 0.8333, 0.6667, 0.4901], ["Ga", 0.8333, 0.1667, 0.4901], ["N", 0.1667, 0.6667, 0.4763], ["N", 0.3333, 1.0, 0.4763], ["N", 0.1667, 0.1667, 0.4763], ["N", 0.3333, 0.5, 0.4763], ["N", 0.5, 0.8333, 0.4763], ["N", 0.5, 0.3333, 0.4763], ["N", 0.6667, 0.6667, 0.4763], ["N", 0.8333, 1.0, 0.4763], ["N", 0.6667, 0.1667, 0.4763], ["N", 0.8333, 0.5, 0.4763], ["N", 0.0, 0.8333, 0.4763], ["N", 1.0, 0.3333, 0.4763], ["Ga", 0.1667, 0.6667, 0.4344], ["Ga", 0.3333, 1.0, 0.4344], ["Ga", 0.1667, 0.1667, 0.4344], ["Ga", 0.3333, 0.5, 0.4344], ["Ga", 0.5, 0.8333, 0.4344], ["Ga", 0.5, 0.3333, 0.4344], ["Ga", 0.6667, 0.6667, 0.4344], ["Ga", 0.8333, 1.0, 0.4344], ["Ga", 0.6667, 0.1667, 0.4344], ["Ga", 0.8333, 0.5, 0.4344], ["Ga", 0.0, 0.8333, 0.4344], ["Ga", 1.0, 0.3333, 0.4344], ["N", 0.0, 0.5, 0.4207], ["N", 0.1667, 0.8333, 0.4207], ["N", 0.0, 0.0, 0.4207], ["N", 0.1667, 0.3333, 0.4207], ["N", 0.3333, 0.6667, 0.4207], ["N", 0.3333, 0.1667, 0.4207], ["N", 0.5, 0.5, 0.4207], ["N", 0.6667, 0.8333, 0.4207], ["N", 0.5, 0.0, 0.4207], ["N", 0.6667, 0.3333, 0.4207], ["N", 0.8333, 0.6667, 0.4207], ["N", 0.8333, 0.1667, 0.4207], ["Ga", 0.0, 0.5, 0.3787], ["Ga", 0.1667, 0.8333, 0.3787], ["Ga", 0.0, 0.0, 0.3787], ["Ga", 0.1667, 0.3333, 0.3787], ["Ga", 0.3333, 0.6667, 0.3787], ["Ga", 0.3333, 0.1667, 0.3787], ["Ga", 0.5, 0.5, 0.3787], ["Ga", 0.6667, 0.8333, 0.3787], ["Ga", 0.5, 0.0, 0.3787], ["Ga", 0.6667, 0.3333, 0.3787], ["Ga", 0.8333, 0.6667, 0.3787], ["Ga", 0.8333, 0.1667, 0.3787], ["N", 0.1667, 0.6667, 0.365], ["N", 0.3333, 1.0, 0.365], ["N", 0.1667, 0.1667, 0.365], ["N", 0.3333, 0.5, 0.365], ["N", 0.5, 0.8333, 0.365], ["N", 0.5, 0.3333, 0.365], ["N", 0.6667, 0.6667, 0.365], ["N", 0.8333, 1.0, 0.365], ["N", 0.6667, 0.1667, 0.365], ["N", 0.8333, 0.5, 0.365], ["N", 0.0, 0.8333, 0.365], ["N", 1.0, 0.3333, 0.365], ["H", 0.3333, 1.0, 0.3431], ["H", 0.1667, 0.1667, 0.3431], ["H", 0.3333, 0.5, 0.3431], ["H", 0.5, 0.8333, 0.3431], ["H", 0.6667, 0.6667, 0.3431], ["H", 0.6667, 0.1667, 0.3431], ["H", 0.8333, 0.5, 0.3431], ["H", 0.0, 0.8333, 0.3431], ["H", 1.0, 0.3333, 0.3431], ["Ga", 0.9941, 0.4939, 0.9996], ["Ga", 0.1635, 0.8258, 0.9972], ["Ga", 0.9976, 0.0009, 0.9986], ["Ga", 0.1669, 0.3335, 0.0018], ["Ga", 0.3338, 0.6686, 0.0024], ["Ga", 0.3307, 0.1634, 0.9994], ["Ga", 0.5035, 0.4997, 0.0021], ["Ga", 0.6665, 0.8281, 0.0026], ["Ga", 0.4963, 0.9976, 0.9991], ["Ga", 0.6675, 0.3294, 0.998], ["Ga", 0.8361, 0.6645, 0.0019], ["Ga", 0.8282, 0.1603, 0.001], ["N", 0.1614, 0.6612, 0.0137], ["N", 0.3273, 0.9949, 0.0127], ["N", 0.167, 0.1655, 0.0137], ["N", 0.3355, 0.5007, 0.0147], ["N", 0.5023, 0.8358, 0.0144], ["N", 0.4999, 0.3286, 0.0126], ["N", 0.6697, 0.6641, 0.0156], ["N", 0.8328, 0.9977, 0.0145], ["N", 0.6626, 0.1633, 0.0137], ["N", 0.8291, 0.4941, 0.0142], ["N", 0.0031, 0.8357, 0.0126], ["N", 0.9966, 0.3288, 0.0135], ["Ga", 0.1652, 0.6662, 0.0554], ["Ga", 0.332, 0.9988, 0.0548], ["Ga", 0.1668, 0.166, 0.0554], ["Ga", 0.3337, 0.5002, 0.0562], ["Ga", 0.5007, 0.8347, 0.056], ["Ga", 0.5004, 0.3321, 0.0551], ["Ga", 0.6674, 0.6664, 0.0566], ["Ga", 0.8341, 0.0002, 0.0559], ["Ga", 0.6657, 0.1663, 0.0553], ["Ga", 0.8322, 0.4985, 0.0557], ["Ga", 0.0015, 0.8346, 0.0549], ["Ga", 0.9994, 0.3331, 0.0555], ["N", 0.0, 0.5, 0.0694], ["N", 0.1667, 0.8333, 0.0694], ["N", 0.0, 0.0, 0.0694], ["N", 0.1667, 0.3333, 0.0694], ["N", 0.3333, 0.6667, 0.0694], ["N", 0.3333, 0.1667, 0.0694], ["N", 0.5, 0.5, 0.0694], ["N", 0.6667, 0.8333, 0.0694], ["N", 0.5, 0.0, 0.0694], ["N", 0.6667, 0.3333, 0.0694], ["N", 0.8333, 0.6667, 0.0694], ["N", 0.8333, 0.1667, 0.0694], ["Ga", 0.0, 0.5, 0.1113], ["Ga", 0.1667, 0.8333, 0.1113], ["Ga", 0.0, 0.0, 0.1113], ["Ga", 0.1667, 0.3333, 0.1113], ["Ga", 0.3333, 0.6667, 0.1113], ["Ga", 0.3333, 0.1667, 0.1113], ["Ga", 0.5, 0.5, 0.1113], ["Ga", 0.6667, 0.8333, 0.1113], ["Ga", 0.5, 0.0, 0.1113], ["Ga", 0.6667, 0.3333, 0.1113], ["Ga", 0.8333, 0.6667, 0.1113], ["Ga", 0.8333, 0.1667, 0.1113], ["N", 0.1667, 0.6667, 0.1251], ["N", 0.3333, 1.0, 0.1251], ["N", 0.1667, 0.1667, 0.1251], ["N", 0.3333, 0.5, 0.1251], ["N", 0.5, 0.8333, 0.1251], ["N", 0.5, 0.3333, 0.1251], ["N", 0.6667, 0.6667, 0.1251], ["N", 0.8333, 1.0, 0.1251], ["N", 0.6667, 0.1667, 0.1251], ["N", 0.8333, 0.5, 0.1251], ["N", 0.0, 0.8333, 0.1251], ["N", 1.0, 0.3333, 0.1251], ["Ga", 0.1667, 0.6667, 0.167], ["Ga", 0.3333, 1.0, 0.167], ["Ga", 0.1667, 0.1667, 0.167], ["Ga", 0.3333, 0.5, 0.167], ["Ga", 0.5, 0.8333, 0.167], ["Ga", 0.5, 0.3333, 0.167], ["Ga", 0.6667, 0.6667, 0.167], ["Ga", 0.8333, 1.0, 0.167], ["Ga", 0.6667, 0.1667, 0.167], ["Ga", 0.8333, 0.5, 0.167], ["Ga", 0.0, 0.8333, 0.167], ["Ga", 1.0, 0.3333, 0.167], ["N", 0.0, 0.5, 0.1807], ["N", 0.1667, 0.8333, 0.1807], ["N", 0.0, 0.0, 0.1807], ["N", 0.1667, 0.3333, 0.1807], ["N", 0.3333, 0.6667, 0.1807], ["N", 0.3333, 0.1667, 0.1807], ["N", 0.5, 0.5, 0.1807], ["N", 0.6667, 0.8333, 0.1807], ["N", 0.5, 0.0, 0.1807], ["N", 0.6667, 0.3333, 0.1807], ["N", 0.8333, 0.6667, 0.1807], ["N", 0.8333, 0.1667, 0.1807], ["Ga", 0.0, 0.5, 0.2227], ["Ga", 0.1667, 0.8333, 0.2227], ["Ga", 0.0, 0.0, 0.2227], ["Ga", 0.1667, 0.3333, 0.2227], ["Ga", 0.3333, 0.6667, 0.2227], ["Ga", 0.3333, 0.1667, 0.2227], ["Ga", 0.5, 0.5, 0.2227], ["Ga", 0.6667, 0.8333, 0.2227], ["Ga", 0.5, 0.0, 0.2227], ["Ga", 0.6667, 0.3333, 0.2227], ["Ga", 0.8333, 0.6667, 0.2227], ["Ga", 0.8333, 0.1667, 0.2227], ["N", 0.1667, 0.6667, 0.2364], ["N", 0.3333, 1.0, 0.2364], ["N", 0.1667, 0.1667, 0.2364], ["N", 0.3333, 0.5, 0.2364], ["N", 0.5, 0.8333, 0.2364], ["N", 0.5, 0.3333, 0.2364], ["N", 0.6667, 0.6667, 0.2364], ["N", 0.8333, 1.0, 0.2364], ["N", 0.6667, 0.1667, 0.2364], ["N", 0.8333, 0.5, 0.2364], ["N", 0.0, 0.8333, 0.2364], ["N", 1.0, 0.3333, 0.2364], ["H", 0.3333, 1.0, 0.2583], ["H", 0.1667, 0.1667, 0.2583], ["H", 0.3333, 0.5, 0.2583], ["H", 0.5, 0.8333, 0.2583], ["H", 0.6667, 0.6667, 0.2583], ["H", 0.6667, 0.1667, 0.2583], ["H", 0.8333, 0.5, 0.2583], ["H", 0.0, 0.8333, 0.2583], ["H", 1.0, 0.3333, 0.2583], ["Hf", 0.8335, 0.5078, 0.665], ["O", 0.443, 0.2718, 0.6976], ["O", 0.5934, 0.5726, 0.86], ["O", 0.5151, 0.5025, 0.7394], ["Sm", 0.2376, 0.1211, 0.7271], ["O", 0.2103, 0.3649, 0.7979], ["O", 0.0034, 0.102, 0.8478], ["O", 0.7989, 0.1402, 0.9615], ["O", 0.7838, 0.8406, 0.9135], ["O", 0.9552, 0.4703, 0.9608], ["O", 0.9698, 0.4567, 0.9086], ["Hf", 0.9997, 0.8572, 0.6641], ["O", 0.1723, 0.0707, 0.8119], ["O", 0.3194, 0.7392, 0.862], ["Hf", 0.4858, 0.1579, 0.933], ["O", 0.8676, 0.1443, 0.9096], ["Hf", 0.7329, 0.1946, 0.7211], ["O", 0.5121, 0.5043, 0.6401], ["Hf", 0.1793, 0.6442, 0.6723], ["O", 0.4657, 0.9941, 0.9601], ["O", 0.1437, 0.8123, 0.6443], ["O", 0.2726, 0.4661, 0.7415], ["O", 0.7979, 0.7093, 0.8223], ["Hf", 0.4472, 0.6688, 0.7262], ["O", 0.8789, 0.3005, 0.7981], ["Hf", 0.3537, 0.5221, 0.9418], ["O", 0.7239, 0.9129, 0.8634], ["O", 0.8238, 0.8135, 0.6858], ["O", 0.5976, 0.8053, 0.6974], ["O", 0.274, 0.3568, 0.9141], ["Hf", 0.6275, 0.6713, 0.6695], ["O", 0.8176, 0.5686, 0.7409], ["Hf", 0.6263, 0.4291, 0.7238], ["O", 0.2093, 0.3466, 0.6377], ["Sm", 0.8193, 0.9391, 0.7251], ["Hf", 0.0984, 0.3368, 0.7238], ["O", 0.327, 0.1669, 0.9578], ["O", 0.8443, 0.1276, 0.6962], ["O", 0.1751, 0.2493, 0.6934], ["Hf", 0.3499, 0.3617, 0.6668], ["O", 0.8374, 0.6712, 0.6411], ["O", 0.5582, 0.0833, 0.6961], ["O", 0.3676, 0.2682, 0.8511], ["Hf", 0.6564, 0.5019, 0.8256], ["O", 0.4829, 0.2831, 0.8997], ["O", 0.3858, 0.7187, 0.7634], ["Hf", 0.7465, 0.7739, 0.7851], ["O", 0.3689, 0.2037, 0.6434], ["O", 0.7128, 0.1676, 0.8467], ["O", 0.3126, 0.6721, 0.6419], ["Hf", 0.0074, 0.7574, 0.7321], ["O", 0.0424, 0.5885, 0.8495], ["Hf", 0.8258, 0.295, 0.9328], ["O", 0.6584, 0.202, 0.9055], ["O", 0.9103, 0.8361, 0.7576], ["Hf", 0.7027, 0.6638, 0.9373], ["O", 0.0021, 0.0369, 0.96], ["Sm", 0.8376, 0.7786, 0.8697], ["Sm", 0.67, 0.086, 0.7932], ["Hf", 0.8752, 0.3958, 0.8368], ["O", 0.8299, 0.633, 0.9087], ["O", 0.0659, 0.8764, 0.8604], ["O", 0.8228, 0.4986, 0.8048], ["O", 0.1913, 0.3487, 0.9627], ["Hf", 0.5334, 0.2029, 0.6658], ["O", 0.7178, 0.407, 0.8582], ["Hf", 0.8809, 0.4564, 0.7667], ["O", 0.6882, 0.8161, 0.9637], ["O", 0.0665, 0.6406, 0.7576], ["O", 0.1443, 0.725, 0.903], ["O", 0.9899, 0.3368, 0.8607], ["Hf", 0.33, 0.8186, 0.9304], ["O", 0.6382, 0.7675, 0.7509], ["Hf", 0.4146, 0.4157, 0.8811], ["O", 0.6498, 0.8078, 0.6383], ["Sm", 0.5051, 0.7365, 0.8775], ["O", 0.6639, 0.3012, 0.9578], ["O", 0.7067, 0.0511, 0.7484], ["O", 0.9973, 0.6631, 0.6902], ["O", 0.075, 0.9328, 0.703], ["O", 0.0559, 0.1541, 0.7453], ["O", 0.6779, 0.3511, 0.6391], ["Hf", 0.1726, 0.0855, 0.8576], ["O", 0.5562, 0.2679, 0.818], ["Hf", 0.2715, 0.8037, 0.7701], ["O", 0.1392, 0.0901, 0.8995], ["O", 0.5433, 0.8749, 0.9175], ["Hf", 0.8509, 0.12, 0.8671], ["O", 0.7316, 0.3434, 0.6922], ["O", 0.5212, 0.5865, 0.9119], ["O", 0.6776, 0.3029, 0.7508], ["Hf", 0.3712, 0.1221, 0.8037], ["O", 0.436, 0.0048, 0.7839], ["O", 0.2047, 0.9101, 0.7456], ["Sm", 0.6315, 0.9708, 0.6647], ["O", 0.8486, 0.6591, 0.9626], ["O", 0.2007, 0.7979, 0.8081], ["Hf", 0.1664, 0.1723, 0.9375], ["Hf", 0.9871, 0.6323, 0.9316], ["O", 0.3768, 0.9941, 0.9084], ["O", 0.8001, 0.1377, 0.6371], ["Hf", 0.1482, 0.5354, 0.8795], ["Hf", 0.732, 0.9652, 0.9339], ["O", 0.3023, 0.4961, 0.8659], ["O", 0.686, 0.5391, 0.6874], ["O", 0.2981, 0.6247, 0.9127], ["O", 0.0939, 0.4425, 0.688], ["O", 0.521, 0.5238, 0.9629], ["Sm", 0.0352, 0.1539, 0.7968], ["O", 0.1566, 0.7856, 0.9576], ["O", 0.3561, 0.032, 0.8468], ["O", 0.4322, 0.5423, 0.6888], ["O", 0.9315, 0.3448, 0.7387], ["O", 0.3617, 0.2422, 0.7697], ["Hf", 0.1949, 0.8046, 0.8491], ["Hf", 0.3756, 0.431, 0.7751], ["O", 0.5017, 0.042, 0.6398], ["O", 0.7878, 0.9616, 0.7973], ["O", 0.3495, 0.6815, 0.9636], ["O", 0.3074, 0.715, 0.7048], ["Sm", 0.0011, 0.2436, 0.6593], ["Hf", 0.5496, 0.209, 0.8656], ["O", 0.987, 0.4939, 0.6422], ["O", 0.5568, 0.5561, 0.7964], ["O", 0.0112, 0.015, 0.6412]]}, "definitions": "The barrier for holes is the channel's valence edge less the insulator's, and that for electrons is the insulator's conduction edge less the channel's. By our own rule, the glass's valence edge passes over one filled level for every 20 anions, which in oxides usually puts it 0.2 to 0.7 eV under the highest, and with nitrogen can put it further. Its conduction edge passes over up to as many empty levels that are spread over fewer than ten atoms.", "run_times": ["r²SCAN and HSE06 on the channel's crystal in our DFT code (4 atoms): 11 s on 16 vCPUs (Intel Xeon).", "melt, quench and vibrations of the glass with PET-MAD, 6 runs (87 atoms): 969 to 1,688 s each on 4 vCPUs (AMD EPYC, Intel Xeon).", "r²SCAN relaxation of the glass in our DFT code, 6 runs (87 atoms): 124 to 703 s each on 16 vCPUs (AMD EPYC, Intel Xeon).", "levels of the glass in our DFT code, once with HSE06 and twice with dielectric-dependent PBE0, 6 runs (87 atoms): 295 to 538 s each on 16 vCPUs (AMD EPYC, Intel Xeon).", "melt and quench of the insulator on the channel with PET-MAD, 10 runs (293 atoms): 997 to 1,511 s each on 16 vCPUs (AMD EPYC, Intel Xeon).", "r²SCAN relaxation of the stack in our DFT code, 10 runs (383 atoms): 609 to 1,025 s each on 16 vCPUs (AMD EPYC, Intel Xeon)."]}